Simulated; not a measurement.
{"formula": "Cs2RbPdF6", "space_group": "I4/mmm", "property": "band gap", "method": {"name": "HSE06, without phonons or spin–orbit coupling", "program": "dft", "known_error": "In our one test on a magnet of a 4d or 5d metal HSE06's gap was about 2 eV wider than the measured one, and in 44 magnetic insulators of 3d metals it missed by 0.7 eV on average."}, "notes": ["Whether the gap is direct is judged in the zone of the magnetic cell, which is twice as large as the crystal's primitive cell and folds its bands.", "Excitations within a partly filled d shell can absorb light far below this gap.", "The remaining notes are on the crystal's structure and ground state.", "r²SCAN can choose the wrong magnetic order, or give one to a crystal that really has none."], "caution": "The crystal's structure or ground state is in some doubt; see the notes after the results.", "structure": {"cell": {"a": 6.497, "c": 9.636}, "sites": [["Cs", "4d", 0, 0.5, 0.25], ["Rb", "2a", 0, 0, 0], ["Pd", "2b", 0, 0, 0.5], ["F", "4e", 0, 0, 0.2737], ["F", "8h", 0.2864, 0.2864, 0]], "relaxed_in": "r²SCAN", "starting_structure": "a calculated one from the Materials Project"}, "values": {"band_gap_eV": 2.93, "gap_type": "direct", "least_direct_gap_eV": 2.93, "sizes_of_the_largest_moments_within_atomic_spheres_μB": {"Pd": 0.61, "F": 0.12}}, "ground_state": {"method": "r²SCAN", "program": "dft", "energy_above_hull_meV_per_atom": 3, "band_gap_eV": 1.16, "magnetic_order": "antiferromagnetic"}, "notes_on_the_results": {"notes": ["The remaining notes are on the crystal's structure and ground state.", "Learned potentials relaxed some other structures of this formula and put them higher, and DFT didn't calculate them, so one may still be lower."]}, "run_times": {"this_property": ["HSE06 single point with band energies (20 atoms, 24 k-points, bands at 6 k-points, spin-polarised): 1.7 min on 16 vCPUs (Intel Xeon)."]}}